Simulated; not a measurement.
{"formula": "NbB", "space_group": "Cmcm", "property": "relaxed structure and ground state", "method": {"name": "HSEsol", "program": "dft", "in_general": "The crystal is relaxed with density functional theory in a plane-wave PAW code, using HSEsol, a hybrid of PBEsol with a quarter of exact exchange at short range, with spin. DFT starts from a learned potential's guess (PET-MAD or PET-OMat) where that lies near the starting structure, and from the starting structure too where the guess goes far. A few collinear magnetic orders are tried wherever a moment survives, and the relaxation keeps the starting symmetry unless such an order lowers it. All this is at 0 K, for perfectly ordered crystals, without zero-point energy, spin–orbit coupling, a Hubbard U or long-range dispersion forces. Here r²SCAN relaxes each crystal first and searches its magnetic orders. HSEsol then relaxes it again on a coarser k-mesh, and its energy is corrected to the usual mesh by the change that r²SCAN shows between the two. In HSE06, where we tested it, that leaves an error of about 2 meV per atom in an insulator, and up to 20 in a metal. Where both functionals give a crystal no moments and a gap of over 0.15 eV, and r²SCAN shows that the coarser mesh displaces its structure, that is corrected in the same way.", "caveats": ["HSEsol keeps HSE06's screening length, which HSE06's authors chose partly by its agreement with 13 solids' measured band gaps."]}, "notes": ["HSEsol began from r²SCAN's result, and ran on a coarser k-mesh. Its energy is corrected to the usual mesh by the change that r²SCAN shows between the two, which in a metal leaves it uncertain by 5 to 20 meV per atom."], "values": {"volume_Å3_per_atom": 11.11, "density_g_per_cm3": 7.75, "formation_energy_eV_per_atom": -0.959, "band_gap_eV": 0.0, "magnetic_order": "none"}, "structure": {"cell": {"a": 3.263, "b": 8.66, "c": 3.146}, "sites": [["Nb", "4c", 0, 0.1454, 0.25], ["B", "4c", 0, 0.4408, 0.25]], "relaxed_in": "HSEsol", "starting_structure": "a measured one from the Crystallography Open Database", "before_relaxation": {"space_group": "Cmcm", "cell": {"a": 3.298, "b": 8.724, "c": 3.166}, "sites": [["Nb", "4c", 0, 0.146, 0.25], ["B", "4c", 0, 0.444, 0.25]]}}, "measured": ["Measured at an unlisted temperature: a = 3.298 Å, b = 8.724 Å and c = 3.166 Å (Acta Chemica Scandinavica, 1950; COD 1511254). The relaxed volume is 2.4% smaller. In the measured cell, the relaxed fractional coordinates put every atom within 0.03 Å of its measured place."], "notes_on_the_results": {"notes": ["Relaxed NbB: space group Cmcm, 4 atoms in the primitive cell, 11.11 Å³ per atom, 7.75 g/cm³", "Neighbours: Nb has 7 B (4 at 2.39, 2 at 2.41 and 1 at 2.56 Å) and 10 Nb at 2.90 to 3.26 Å. B has 2 B at 1.88 Å (114° apart) and 7 Nb (4 at 2.39, 2 at 2.41 and 1 at 2.56 Å).", "Formation energy: −0.959 eV per atom, from bcc Nb (space group Im-3m) and α-rhombohedral B (space group R-3m).", "Magnetism: no moments. No lower state with moments came from a search in r²SCAN, or from a start with high spins in HSEsol.", "r²SCAN had relaxed the crystal to 11.42 Å³ per atom.", "Band gap (HSEsol): none, so it is a metal."]}, "run_times": {"this_calculation": ["r²SCAN single point, 6 runs (4 atoms): from 2 s (600 k-points) to 12 s (672 k-points, spin-polarised, light settings) on 4 vCPUs, summing to 40 s.", "r²SCAN relaxation (4 atoms, 864 k-points, 6 steps): 23 s on 4 vCPUs (Intel Xeon).", "r²SCAN relaxation (4 atoms, 4,400 k-points, 7 steps): 23 s on 16 vCPUs (Intel Xeon).", "HSEsol single point, 3 runs (4 atoms, 600 k-points): from 28 s to 63 s (spin-polarised) on 16 vCPUs, summing to 2.4 min.", "HSEsol relaxation (4 atoms, 600 k-points, 6 steps): 3.2 min on 16 vCPUs (Intel Xeon).", "Together these used 99 vCPU-minutes."]}}